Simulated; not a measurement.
{"formula": "C6H8Li2O4", "space_group": "P-1", "property": "electric field gradients and quadrupole couplings", "method": {"name": "r²SCAN+rVV10", "program": "dft", "known_error": "In our tests on 74 crystals, 83 quadrupole couplings of various elements lay typically 10% from the measured ones, and within 25% four times in five, though small ones can be far off."}, "notes": ["The gradients are for atoms at rest. Vzz is the tensor's principal value of largest size. A coupling is the size of eQVzz/h, for the isotope's tabulated quadrupole moment Q (Stone, IAEA, INDC(NDS)-0833, 2021). A site's number counts its element's sites in the structure's order.", "Our tests had no ²H. Where water or a CH₃, NH₃ or NH₄ group turns, a measured coupling is an average, and can be far smaller.", "The remaining notes are on the crystal's structure and ground state.", "The gap in r²SCAN+rVV10 is typically 20 to 30% too narrow, by our tests."], "values": {"sites": {"Li1": {"Vzz_1e21_V_per_m2": -0.043, "asymmetry": 0.36, "Vzz_axis": "at 70° to its shortest bond (to O)", "isotope": "7Li", "quadrupole_coupling_size_MHz": 0.041, "highest_NQR_line_MHz": 0.021}, "Li2": {"Vzz_1e21_V_per_m2": 0.093, "asymmetry": 0.5, "Vzz_axis": "at 89° to its shortest bond (to O)", "isotope": "7Li", "quadrupole_coupling_size_MHz": 0.09, "highest_NQR_line_MHz": 0.047}, "Li3": {"Vzz_1e21_V_per_m2": 0.09, "asymmetry": 0.53, "Vzz_axis": "at 88° to its shortest bond (to O)", "isotope": "7Li", "quadrupole_coupling_size_MHz": 0.087, "highest_NQR_line_MHz": 0.045}, "Li4": {"Vzz_1e21_V_per_m2": -0.042, "asymmetry": 0.49, "Vzz_axis": "at 71° to its shortest bond (to O)", "isotope": "7Li", "quadrupole_coupling_size_MHz": 0.04, "highest_NQR_line_MHz": 0.021}, "H1": {"Vzz_1e21_V_per_m2": 2.82, "asymmetry": 0.04, "isotope": "2H", "quadrupole_coupling_size_MHz": 0.195, "highest_NQR_line_MHz": 0.148}, "H2": {"Vzz_1e21_V_per_m2": 2.73, "asymmetry": 0.03, "isotope": "2H", "quadrupole_coupling_size_MHz": 0.189, "highest_NQR_line_MHz": 0.143}, "H3": {"Vzz_1e21_V_per_m2": 2.78, "asymmetry": 0.03, "isotope": "2H", "quadrupole_coupling_size_MHz": 0.192, "highest_NQR_line_MHz": 0.145}, "H4": {"Vzz_1e21_V_per_m2": 2.79, "asymmetry": 0.03, "isotope": "2H", "quadrupole_coupling_size_MHz": 0.193, "highest_NQR_line_MHz": 0.146}, "H5": {"Vzz_1e21_V_per_m2": 2.8, "asymmetry": 0.03, "isotope": "2H", "quadrupole_coupling_size_MHz": 0.194, "highest_NQR_line_MHz": 0.147}, "H6": {"Vzz_1e21_V_per_m2": 2.83, "asymmetry": 0.05, "isotope": "2H", "quadrupole_coupling_size_MHz": 0.196, "highest_NQR_line_MHz": 0.149}, "H7": {"Vzz_1e21_V_per_m2": 2.78, "asymmetry": 0.03, "isotope": "2H", "quadrupole_coupling_size_MHz": 0.192, "highest_NQR_line_MHz": 0.146}, "H8": {"Vzz_1e21_V_per_m2": 2.79, "asymmetry": 0.03, "isotope": "2H", "quadrupole_coupling_size_MHz": 0.193, "highest_NQR_line_MHz": 0.146}, "H9": {"Vzz_1e21_V_per_m2": 2.81, "asymmetry": 0.03, "isotope": "2H", "quadrupole_coupling_size_MHz": 0.194, "highest_NQR_line_MHz": 0.147}, "H10": {"Vzz_1e21_V_per_m2": 2.79, "asymmetry": 0.03, "isotope": "2H", "quadrupole_coupling_size_MHz": 0.193, "highest_NQR_line_MHz": 0.146}, "H11": {"Vzz_1e21_V_per_m2": 2.84, "asymmetry": 0.04, "isotope": "2H", "quadrupole_coupling_size_MHz": 0.196, "highest_NQR_line_MHz": 0.149}, "H12": {"Vzz_1e21_V_per_m2": 2.8, "asymmetry": 0.03, "isotope": "2H", "quadrupole_coupling_size_MHz": 0.193, "highest_NQR_line_MHz": 0.146}, "H13": {"Vzz_1e21_V_per_m2": 2.79, "asymmetry": 0.03, "isotope": "2H", "quadrupole_coupling_size_MHz": 0.193, "highest_NQR_line_MHz": 0.146}, "H14": {"Vzz_1e21_V_per_m2": 2.79, "asymmetry": 0.03, "isotope": "2H", "quadrupole_coupling_size_MHz": 0.193, "highest_NQR_line_MHz": 0.146}, "H15": {"Vzz_1e21_V_per_m2": 2.73, "asymmetry": 0.03, "isotope": "2H", "quadrupole_coupling_size_MHz": 0.189, "highest_NQR_line_MHz": 0.143}, "H16": {"Vzz_1e21_V_per_m2": 2.86, "asymmetry": 0.03, "isotope": "2H", "quadrupole_coupling_size_MHz": 0.198, "highest_NQR_line_MHz": 0.15}, "C1": {"Vzz_1e21_V_per_m2": 4.24, "asymmetry": 0.34}, "C2": {"Vzz_1e21_V_per_m2": -0.74, "asymmetry": 0.51}, "C3": {"Vzz_1e21_V_per_m2": 0.74, "asymmetry": 0.49}, "C4": {"Vzz_1e21_V_per_m2": 0.54, "asymmetry": 0.45}, "C5": {"Vzz_1e21_V_per_m2": 0.84, "asymmetry": 0.23}, "C6": {"Vzz_1e21_V_per_m2": 4.38, "asymmetry": 0.38}, "C7": {"Vzz_1e21_V_per_m2": 4.41, "asymmetry": 0.4}, "C8": {"Vzz_1e21_V_per_m2": 0.81, "asymmetry": 0.45}, "C9": {"Vzz_1e21_V_per_m2": 0.5, "asymmetry": 0.6}, "C10": {"Vzz_1e21_V_per_m2": 0.75, "asymmetry": 0.55}, "C11": {"Vzz_1e21_V_per_m2": -0.7, "asymmetry": 0.41}, "C12": {"Vzz_1e21_V_per_m2": 4.27, "asymmetry": 0.35}, "O1": {"Vzz_1e21_V_per_m2": -13.4, "asymmetry": 0.51, "isotope": "17O", "quadrupole_coupling_size_MHz": 8.32, "highest_NQR_line_MHz": 2.39}, "O2": {"Vzz_1e21_V_per_m2": -12.4, "asymmetry": 0.65, "isotope": "17O", "quadrupole_coupling_size_MHz": 7.7, "highest_NQR_line_MHz": 2.16}, "O3": {"Vzz_1e21_V_per_m2": -13.8, "asymmetry": 0.45, "isotope": "17O", "quadrupole_coupling_size_MHz": 8.54, "highest_NQR_line_MHz": 2.47}, "O4": {"Vzz_1e21_V_per_m2": -13.2, "asymmetry": 0.58, "isotope": "17O", "quadrupole_coupling_size_MHz": 8.2, "highest_NQR_line_MHz": 2.33}, "O5": {"Vzz_1e21_V_per_m2": -13.3, "asymmetry": 0.57, "isotope": "17O", "quadrupole_coupling_size_MHz": 8.24, "highest_NQR_line_MHz": 2.34}, "O6": {"Vzz_1e21_V_per_m2": -13.8, "asymmetry": 0.43, "isotope": "17O", "quadrupole_coupling_size_MHz": 8.56, "highest_NQR_line_MHz": 2.48}, "O7": {"Vzz_1e21_V_per_m2": -12.5, "asymmetry": 0.64, "isotope": "17O", "quadrupole_coupling_size_MHz": 7.72, "highest_NQR_line_MHz": 2.17}, "O8": {"Vzz_1e21_V_per_m2": -13.5, "asymmetry": 0.51, "isotope": "17O", "quadrupole_coupling_size_MHz": 8.33, "highest_NQR_line_MHz": 2.39}}}, "structure": {"cell": {"a": 6.157, "b": 9.837, "c": 12.011, "alpha": 102.95, "beta": 101.68, "gamma": 89.8}, "sites": [["Li", "2i", 0.0984, 0.392, 0.4421], ["Li", "2i", 0.1134, 0.1966, 0.5984], ["Li", "2i", 0.3837, 0.6436, 0.4007], ["Li", "2i", 0.3992, 0.9246, 0.5577], ["H", "2i", -0.006, 0.2917, 0.9017], ["H", "2i", 0.071, 0.9184, 0.8236], ["H", "2i", 0.0391, 0.6321, 0.8062], ["H", "2i", 0.1074, 0.1474, 0.9553], ["H", "2i", 0.1452, 0.5161, 0.8951], ["H", "2i", 0.197, 0.1357, 0.2592], ["H", "2i", 0.1914, 0.192, 0.8345], ["H", "2i", 0.2772, 0.9577, 0.0659], ["H", "2i", 0.2449, 0.6924, 0.9349], ["H", "2i", 0.2921, 0.5083, 0.1801], ["H", "2i", 0.2902, 0.7584, 0.7337], ["H", "2i", 0.391, 0.8114, 0.1165], ["H", "2i", 0.3642, 0.3999, 0.0552], ["H", "2i", 0.4701, 0.9812, 0.2014], ["H", "2i", 0.4408, 0.2388, 0.1808], ["H", "2i", 0.4707, 0.5747, 0.105], ["C", "2i", 0.0271, 0.9151, 0.6423], ["C", "2i", 0.0608, 0.0597, 0.2456], ["C", "2i", 0.0509, 0.1863, 0.8762], ["C", "2i", 0.1373, 0.9097, 0.2054], ["C", "2i", 0.1887, 0.6041, 0.8611], ["C", "2i", 0.2259, 0.8565, 0.3159], ["C", "2i", 0.2765, 0.4536, 0.6828], ["C", "2i", 0.3311, 0.9157, 0.1436], ["C", "2i", 0.3728, 0.5668, 0.7917], ["C", "2i", 0.426, 0.4824, 0.133], ["C", "2i", 0.4343, 0.6959, 0.7498], ["C", "2i", 0.4743, 0.338, 0.3611], ["O", "2i", 0.0259, 0.1988, 0.4311], ["O", "2i", 0.1268, 0.4876, 0.6065], ["O", "2i", 0.1478, 0.7429, 0.3266], ["O", "2i", 0.1522, 0.0088, 0.6278], ["O", "2i", 0.3485, 0.4396, 0.3764], ["O", "2i", 0.3523, 0.3331, 0.6714], ["O", "2i", 0.3708, 0.9328, 0.394], ["O", "2i", 0.4737, 0.7376, 0.5666]], "relaxed_in": "r²SCAN+rVV10", "starting_structure": "a measured one from the Crystallography Open Database"}, "ground_state": {"method": "r²SCAN+rVV10", "program": "dft", "energy_above_hull_meV_per_atom": 77, "magnetic_order": "none"}, "run_times": {"this_property": ["r²SCAN+rVV10 single point with electric field gradients (80 atoms, 60 k-points): 28 s on 16 vCPUs (AMD EPYC)."]}}